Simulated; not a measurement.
{"material": "amorphous SiO₂/largely crystalline HfO₂ with an oxide layer of 50% Al and 50% Bi", "family": "dipole layers between amorphous silica and largely crystalline hafnia", "design": {"dopant": "Bi", "codopant": "Al", "share": 50}, "added_cations_1e14_per_cm2": {"Al": 3.63, "Bi": 3.63}, "method": "Learned potentials made this structure. NEP89 quenched the two films, and PET-MAD relaxed them, and then, with every mass set to 25 u, melted the middle of the stack at 5000 K, held it at 3200 K for 4.5 ps, cooled it to 1400 K in 9 ps and then to 100 K, and relaxed it. r²SCAN at 500 eV (PAW, Γ point, dipole correction) then relaxed it for up to 12 steps, towards 0.12 eV/Å. Atoms tagged 0 stayed where the potentials put them, and those tagged 2 moved as one body. The undoped stacks' and crystalline oxides' values were calculated beforehand in the DFT code, with the same PAW files. A threshold shift is the vacuum step of a blank, which is the same stack with a layer of HfO₂, less this stack's.", "check_against_measurements": "This method missed its check: for six elements, differences between mean shifts were 0.32 V off, where 0.25 was allowed and predicting no change gives 0.44. That supports a large change's direction, and not its size. The other quantities are unchecked. Measured with Al alone, in other stacks: +40 mV for each 10¹⁴/cm² (Suarez-Segovia et al., IEEE Electron Device Letters), and +0.12 V for 0.56 nm of its oxide (Zheng et al., IEEE Transactions on Electron Devices, 2022). No measured shift was compared for Bi.", "limits": "There is no silicon channel, gate metal or fixed charge, and the layer was put at the interface by hand. The potentials have no explicit long-range electrostatics. PET-MAD's energies favour large dipoles more than r²SCAN's do, so it probably exaggerates differences between layers. The slab's free faces can set its gap. The melt's height is fixed by an assumed volume for each oxide, which the added thickness mostly repeats.", "note": "This is one small glass. Its step scatters from glass to glass by 0.6 to 1.2 V, depending on the layer, so only the mean of many is a prediction. A state's shares are as the DFT code divides it among the atoms, and another division would give other shares.", "zero_of_the_shifts": "The blank only adds HfO₂ to HfO₂, which should shift nothing, yet its vacuum step lies 0.26 ± 0.05 V from that of the stack with no layer, for an unknown cause. So the zero of these shifts is unsure by about that much, and those from the blank were mostly more negative than the measured ones.", "threshold_shift_of_all_cells_V": {"mean": -0.333, "standard_error": 0.073, "cells": 126, "mean_from_the_stack_with_no_layer": -0.07}, "r2SCAN": {"vacuum_step_hafnia_less_silica_eV": -1.514, "slab_gap_eV": 3.655, "highest_filled_state_shares": {"Si": 0.01, "O": 0.95, "Hf": 0.02, "Al": 0.01, "Bi": 0.01}, "lowest_empty_state_shares": {"Si": 0.03, "O": 0.42, "Hf": 0.02, "Al": 0.0, "Bi": 0.53}, "threshold_shift_V": -0.269, "largest_force_left_eV_per_angstrom": 0.056, "dopants": {"Al": {"effective_coordination_number": 3.94, "oxygen_bond_angstrom": 1.755, "share_of_its_oxygens_on_Si": 0.27, "share_of_its_oxygens_on_Hf": 0.6}, "Bi": {"effective_coordination_number": 4.01, "oxygen_bond_angstrom": 2.243, "share_of_its_oxygens_on_Si": 0.47, "share_of_its_oxygens_on_Hf": 0.6}}, "Si_O_Si_bridges": 40, "oxygens_on_one_Si": 16, "O_O_bonds": 0}, "structure_from_the_learned_potentials": {"cell_angstrom": [10.5, 10.5, 29.0], "elements": "Si Si Si O O Si O Si O O O O O Si O Si O Si O O O Si O O Si O O O O O Si Si Si O Si Si O Si O O O O Si O Si O O O O O Si Si O O O Si Si O O O Si O O Si O O O O O O O O O O Hf O Hf Hf Hf O O Hf O O O O O O Hf Hf O Hf Hf O O Hf Hf O O Hf Hf Hf O O O Hf O Hf O Hf Hf O O O O O Hf O O Hf O O O O O O O O O O Hf O O O O O Hf O O Hf O O O Hf O O O Al O O Bi O Al Al O O Bi Al O Bi O Bi O O", "tags": "01111111100001010101110111110010001100111110011111000000000100001001011121112222112112211221212212122121211122121112112211112121121122212122222111111111111111111111", "positions_angstrom": [[6.223, 4.49, 6.525], [6.098, 4.412, 9.611], [8.244, 2.412, 9.876], [5.123, 5.319, 12.615], [1.378, 8.333, 13.52], [10.25, 6.296, 10.539], [0.482, 5.224, 9.531], [1.285, 9.108, 14.938], [10.132, 5.672, 12.054], [4.187, 0.811, 5.874], [7.568, 8.087, 5.976], [6.368, 3.982, 8.053], [7.666, 4.291, 5.777], [6.75, 8.265, 12.558], [9.73, 7.758, 7.457], [3.973, 4.582, 11.701], [4.166, 2.169, 8.069], [5.696, 0.115, 13.856], [9.373, 4.705, 7.712], [7.061, 3.303, 15.741], [2.602, 5.438, 11.731], [3.434, 0.181, 11.575], [4.89, 8.663, 6.33], [6.125, 6.148, 17.99], [7.765, 2.459, 14.482], [6.618, 5.882, 9.96], [8.885, 6.998, 9.948], [7.887, 0.928, 10.531], [3.679, 10.112, 8.168], [10.27, 10.38, 7.185], [7.646, 0.355, 8.971], [9.988, 9.17, 8.199], [6.169, 7.696, 6.785], [6.127, 0.39, 8.35], [7.248, 7.336, 9.758], [4.8, 6.392, 13.806], [9.416, 6.224, 5.428], [9.2, 7.764, 5.923], [9.694, 3.116, 9.988], [3.221, 6.365, 14.168], [6.366, 1.628, 14.084], [0.151, 9.973, 11.126], [1.225, 8.993, 10.456], [8.571, 9.499, 8.876], [10.389, 3.931, 8.724], [6.766, 8.377, 10.916], [8.245, 1.758, 8.347], [7.079, 3.381, 10.383], [0.9, 7.439, 10.886], [0.687, 0.09, 14.47], [9.216, 4.729, 6.081], [3.746, 9.859, 6.548], [6.428, 7.874, 8.409], [5.076, 3.48, 5.92], [2.205, 9.547, 6.007], [0.645, 10.102, 5.852], [0.906, 2.618, 6.182], [0.977, 9.071, 8.819], [0.717, 1.18, 5.38], [4.594, 4.339, 10.189], [3.995, 2.358, 6.448], [5.842, 6.102, 6.487], [2.51, 2.918, 6.056], [4.596, 0.791, 8.831], [4.297, 0.897, 10.397], [0.59, 2.769, 7.802], [10.373, 3.712, 5.506], [2.743, 9.358, 10.928], [10.183, 8.895, 5.157], [7.996, 7.361, 12.954], [3.741, 3.163, 12.382], [5.289, 7.811, 13.12], [9.809, 4.611, 22.021], [4.61, 0.468, 20.219], [4.091, 9.542, 17.043], [9.57, 1.297, 17.911], [1.06, 0.476, 22.314], [6.309, 8.385, 23.411], [2.805, 3.138, 23.413], [6.309, 9.858, 22.022], [0.094, 6.072, 14.687], [0.753, 4.564, 18.363], [6.308, 1.886, 21.829], [0.882, 5.752, 20.146], [9.746, 9.078, 18.781], [4.557, 1.841, 23.786], [1.059, 1.846, 23.786], [6.998, 9.088, 19.185], [6.176, 1.673, 19.554], [9.808, 3.14, 23.414], [2.81, 9.861, 22.028], [9.916, 7.243, 19.654], [6.306, 3.137, 23.413], [5.165, 10.48, 15.378], [1.059, 7.094, 23.787], [9.812, 8.389, 23.415], [4.855, 4.543, 18.473], [2.809, 1.889, 21.828], [0.215, 8.523, 16.002], [4.558, 0.474, 22.313], [4.556, 5.723, 22.307], [8.336, 2.889, 17.371], [6.312, 7.135, 21.824], [10.201, 3.807, 16.708], [8.054, 1.842, 23.785], [2.986, 1.411, 19.377], [2.213, 1.059, 12.251], [2.838, 6.917, 19.641], [8.06, 7.092, 23.78], [1.058, 5.728, 22.311], [6.284, 7.342, 19.633], [1.055, 4.288, 23.84], [1.316, 8.229, 19.812], [1.443, 2.759, 18.975], [2.725, 9.192, 15.687], [4.557, 4.283, 23.835], [1.513, 6.416, 13.133], [10.371, 6.394, 17.827], [9.815, 1.891, 21.83], [2.809, 8.387, 23.413], [5.926, 8.545, 16.778], [1.011, 2.755, 13.877], [4.016, 8.175, 18.672], [8.072, 1.118, 20.185], [8.057, 4.284, 23.836], [4.387, 2.939, 19.605], [9.811, 9.861, 22.027], [9.438, 3.723, 19.118], [1.0, 0.54, 20.183], [6.308, 4.608, 22.021], [9.95, 1.92, 19.758], [8.245, 6.932, 16.11], [4.56, 7.09, 23.78], [2.807, 7.138, 21.827], [9.819, 7.14, 21.828], [6.72, 3.463, 18.65], [8.057, 5.723, 22.309], [4.462, 3.787, 16.775], [2.805, 4.611, 22.025], [8.058, 0.473, 22.314], [4.561, 9.531, 23.838], [8.057, 9.533, 23.839], [1.061, 9.537, 23.843], [5.07, 2.098, 16.017], [6.923, 9.739, 13.274], [2.754, 5.342, 18.361], [4.475, 0.036, 12.799], [6.514, 6.918, 16.398], [4.342, 1.066, 17.665], [4.641, 5.991, 20.192], [8.635, 5.508, 13.719], [3.432, 2.03, 14.963], [0.904, 9.693, 18.977], [9.985, 6.952, 16.157], [5.742, 6.125, 15.077], [6.944, 1.21, 17.619], [7.937, 9.743, 17.406], [2.694, 2.368, 13.44], [2.279, 10.351, 18.134], [0.669, 1.956, 15.846], [8.068, 6.472, 20.07], [10.486, 0.975, 12.595], [8.41, 3.18, 13.238], [8.917, 1.692, 15.394]]}, "structure_after_r2SCAN": {"cell_angstrom": [10.5, 10.5, 29.0], "elements": "Si Si Si O O Si O Si O O O O O Si O Si O Si O O O Si O O Si O O O O O Si Si Si O Si Si O Si O O O O Si O Si O O O O O Si Si O O O Si Si O O O Si O O Si O O O O O O O O O O Hf O Hf Hf Hf O O Hf O O O O O O Hf Hf O Hf Hf O O Hf Hf O O Hf Hf Hf O O O Hf O Hf O Hf Hf O O O O O Hf O O Hf O O O O O O O O O O Hf O O O O O Hf O O Hf O O O Hf O O O Al O O Bi O Al Al O O Bi Al O Bi O Bi O O", "tags": "01111111100001010101110111110010001100111110011111000000000100001001011121112222112112211221212212122121211122121112112211112121121122212122222111111111111111111111", "positions_angstrom": [[6.223, 4.49, 6.525], [6.106, 4.399, 9.596], [8.246, 2.407, 9.889], [5.145, 5.234, 12.502], [1.454, 8.235, 13.396], [10.265, 6.263, 10.482], [0.529, 5.217, 9.478], [1.396, 8.987, 14.822], [10.153, 5.583, 11.967], [4.187, 0.811, 5.874], [7.568, 8.087, 5.976], [6.368, 3.982, 8.053], [7.666, 4.291, 5.777], [6.797, 8.163, 12.508], [9.73, 7.758, 7.457], [3.982, 4.502, 11.61], [4.166, 2.169, 8.069], [5.764, 0.006, 13.755], [9.373, 4.705, 7.712], [7.183, 3.231, 15.56], [2.614, 5.35, 11.625], [3.468, 0.092, 11.53], [4.89, 8.663, 6.33], [6.231, 6.006, 17.811], [7.847, 2.344, 14.314], [6.621, 5.867, 9.957], [8.902, 6.966, 9.903], [7.89, 0.92, 10.538], [3.679, 10.112, 8.168], [10.27, 10.38, 7.185], [7.646, 0.357, 8.975], [9.988, 9.17, 8.199], [6.169, 7.696, 6.785], [6.127, 0.39, 8.35], [7.262, 7.311, 9.728], [4.834, 6.283, 13.709], [9.416, 6.224, 5.428], [9.2, 7.764, 5.923], [9.69, 3.13, 9.992], [3.256, 6.24, 14.08], [6.422, 1.527, 13.965], [0.174, 9.894, 11.128], [1.25, 8.937, 10.438], [8.571, 9.499, 8.876], [10.389, 3.931, 8.724], [6.794, 8.352, 10.884], [8.248, 1.76, 8.356], [7.075, 3.372, 10.385], [0.925, 7.381, 10.848], [0.795, -0.022, 14.409], [9.216, 4.729, 6.081], [3.746, 9.859, 6.548], [6.428, 7.874, 8.409], [5.076, 3.48, 5.92], [2.205, 9.547, 6.007], [0.645, 10.102, 5.852], [0.906, 2.618, 6.182], [0.977, 9.071, 8.819], [0.717, 1.18, 5.38], [4.586, 4.293, 10.101], [3.995, 2.358, 6.448], [5.842, 6.102, 6.487], [2.51, 2.918, 6.056], [4.596, 0.791, 8.831], [4.308, 0.877, 10.391], [0.59, 2.769, 7.802], [10.373, 3.712, 5.506], [2.782, 9.276, 10.874], [10.183, 8.895, 5.157], [8.035, 7.236, 12.862], [3.768, 3.086, 12.296], [5.332, 7.715, 13.063], [9.895, 4.448, 21.805], [4.691, 0.304, 20.02], [4.194, 9.42, 16.896], [9.67, 1.15, 17.695], [1.146, 0.313, 22.098], [6.395, 8.221, 23.195], [2.891, 2.975, 23.197], [6.395, 9.695, 21.806], [0.144, 5.95, 14.558], [0.842, 4.423, 18.183], [6.395, 1.723, 21.612], [0.966, 5.606, 19.944], [9.824, 8.94, 18.59], [4.643, 1.678, 23.57], [1.145, 1.683, 23.57], [7.083, 8.961, 18.964], [6.253, 1.502, 19.319], [9.895, 2.977, 23.197], [2.896, 9.698, 21.811], [9.993, 7.109, 19.453], [6.392, 2.974, 23.197], [5.235, 10.375, 15.271], [1.145, 6.931, 23.571], [9.898, 8.226, 23.199], [4.959, 4.401, 18.302], [2.895, 1.725, 21.612], [0.341, 8.391, 15.893], [4.645, 0.311, 22.097], [4.643, 5.56, 22.09], [8.437, 2.758, 17.176], [6.398, 6.972, 21.608], [10.293, 3.68, 16.527], [8.141, 1.678, 23.568], [3.069, 1.277, 19.213], [2.257, 0.966, 12.202], [2.928, 6.768, 19.432], [8.146, 6.928, 23.564], [1.144, 5.565, 22.094], [6.354, 7.225, 19.433], [1.141, 4.125, 23.624], [1.413, 8.079, 19.576], [1.525, 2.614, 18.783], [2.853, 9.019, 15.535], [4.644, 4.12, 23.618], [1.551, 6.317, 13.028], [10.445, 6.239, 17.648], [9.901, 1.728, 21.613], [2.896, 8.224, 23.197], [6.022, 8.411, 16.587], [1.08, 2.664, 13.812], [4.149, 8.028, 18.515], [8.153, 0.96, 19.958], [8.143, 4.121, 23.619], [4.473, 2.798, 19.424], [9.897, 9.698, 21.81], [9.524, 3.563, 18.939], [1.086, 0.378, 19.97], [6.394, 4.445, 21.805], [10.035, 1.761, 19.551], [8.329, 6.845, 15.962], [4.646, 6.926, 23.564], [2.894, 6.975, 21.61], [9.906, 6.977, 21.611], [6.806, 3.3, 18.454], [8.144, 5.56, 22.092], [4.566, 3.687, 16.592], [2.892, 4.448, 21.808], [8.145, 0.31, 22.097], [4.647, 9.368, 23.622], [8.144, 9.37, 23.623], [1.147, 9.374, 23.627], [5.176, 1.993, 15.879], [7.006, 9.623, 13.238], [2.836, 5.197, 18.159], [4.54, -0.096, 12.717], [6.599, 6.785, 16.233], [4.469, 0.95, 17.534], [4.728, 5.833, 19.985], [8.676, 5.376, 13.602], [3.499, 1.899, 14.87], [0.994, 9.542, 18.753], [10.068, 6.839, 16.007], [5.81, 5.973, 14.944], [7.041, 1.072, 17.374], [8.025, 9.594, 17.174], [2.75, 2.28, 13.363], [2.382, 10.218, 17.936], [0.807, 1.82, 15.765], [8.147, 6.35, 19.849], [10.515, 0.905, 12.569], [8.468, 3.05, 13.05], [9.0, 1.565, 15.204]]}, "run_times": ["melt and quench of 2 cells with the learned potential PET-MAD, 64 runs (164 atoms): 3,528 to 5,524 s each on 4 vCPUs (AMD EPYC).", "r²SCAN relaxation, 128 runs (164 atoms): 132 to 892 s each on 16 vCPUs (AMD EPYC, Intel Xeon).", "HSE06 single point, 4 runs (164 atoms): 434 to 742 s each on 16 vCPUs (AMD EPYC, Intel Xeon)."]}